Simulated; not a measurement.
{"series": "Capture at the levels of Ga_Ge–S_Ge in germanium", "what_changes": "the charge", "about": "These values are gathered from the members' own records, and the series may have further members that aren't given here. A pair of members is compared in the methods that have both. The methods disagree on it if two put it in opposite orders, each by more than any stated margin, and it's otherwise too close to tell if one is within that margin. Signs are counted likewise. A percentage is null where the mean size is within the margin. Agreement between methods doesn't show that they're right.", "quantities": [{"quantity": "the level above the valence band, in eV", "methods_and_checks": ["DFT, in supercells of 120 to 224 sites, with the screened hybrid HSE06, r²SCAN with 1/ε∞ of exact exchange (DD-r²SCAN), the middle-range hybrid HISS and plain r²SCAN. Each has its own band edges and its own curves, along the line between the two charges' minima. A small v is a vacancy. HSE06's levels passed their lab check, missing 55 measured ones, mostly in Si, Ge and GaN, by 0.13 eV on average (10% of the gap), while HISS's and r²SCAN's failed it. HSE06's differences within a host missed by 0.14 eV, nearly their own mean size, its only three in oxides were about 0.4 eV too shallow, and no gate oxide or silicon nitride was checked."], "members": [{"member": "(+1/0)", "note": "Its own record has further notes.", "HSE06": 0.59, "DD-r²SCAN": 0.48, "HISS": 0.82}, {"member": "(0/-1)", "note": "Its own record has further notes. In Ga_Ge–S_Ge(-1), S has left its site.", "HSE06": 0.65, "DD-r²SCAN": 0.63, "HISS": 0.88}], "agreement": {"all methods": {"on_each_member's_sign": {"agree": 2, "disagree": 0}, "on_each_pair's_order": {"disagree": 0}}, "DD-r²SCAN against HSE06": {"on_each_member's_sign": {"agree": 2, "disagree": 0}, "on_each_pair's_order": {"disagree": 0}, "mean_difference": -0.065, "mean_absolute_difference_as_percent_of_the_mean_size": 10.5, "mean_absolute_difference_in_changes_between_members_as_percent_of_their_mean_size": 150.0}, "HISS against HSE06": {"on_each_member's_sign": {"agree": 2, "disagree": 0}, "on_each_pair's_order": {"disagree": 0}, "mean_difference": 0.23, "mean_absolute_difference_as_percent_of_the_mean_size": 37.1, "mean_absolute_difference_in_changes_between_members_as_percent_of_their_mean_size": 0.0}}}, {"quantity": "the mean of the two charges' relaxation energies, in eV", "methods_and_checks": ["DFT, in supercells of 120 to 224 sites, with the screened hybrid HSE06, r²SCAN with 1/ε∞ of exact exchange (DD-r²SCAN), the middle-range hybrid HISS and plain r²SCAN. Each has its own band edges and its own curves, along the line between the two charges' minima. A small v is a vacancy. These missed their lab check: 20 in HSE06, mostly in GaN, were too large by 0.17 eV on average (53% of their mean), as an offset and not a factor, though changes within a host were good to 28%."], "members": [{"member": "(+1/0)", "note": "Its own record has further notes."}, {"member": "(0/-1)", "note": "Its own record has further notes. In Ga_Ge–S_Ge(-1), S has left its site."}]}, {"quantity": "the classical barrier to capturing an electron, in eV, where the level is in the gap and the curves give one under 2.5", "methods_and_checks": ["DFT, in supercells of 120 to 224 sites, with the screened hybrid HSE06, r²SCAN with 1/ε∞ of exact exchange (DD-r²SCAN), the middle-range hybrid HISS and plain r²SCAN. Each has its own band edges and its own curves, along the line between the two charges' minima. A small v is a vacancy. These missed their lab check: half of 16 in HSE06 were 0.12 to 2.3 eV where the measured activation energy is under 0.09, so a high one doesn't show that the real capture is slow."], "members": [{"member": "(+1/0)", "note": "Its own record has further notes. HSE06's, DD-r²SCAN's and HISS's rest on an extended curve."}, {"member": "(0/-1)", "note": "Its own record has further notes. In Ga_Ge–S_Ge(-1), S has left its site.", "HSE06": 0.07, "DD-r²SCAN": 0.08}]}, {"quantity": "the classical barrier to capturing a hole, in eV, where the level is in the gap and the curves give one under 2.5", "methods_and_checks": ["DFT, in supercells of 120 to 224 sites, with the screened hybrid HSE06, r²SCAN with 1/ε∞ of exact exchange (DD-r²SCAN), the middle-range hybrid HISS and plain r²SCAN. Each has its own band edges and its own curves, along the line between the two charges' minima. A small v is a vacancy. These missed their lab check: half of 16 in HSE06 were 0.12 to 2.3 eV where the measured activation energy is under 0.09, so a high one doesn't show that the real capture is slow."], "members": [{"member": "(+1/0)", "note": "Its own record has further notes."}, {"member": "(0/-1)", "note": "Its own record has further notes. In Ga_Ge–S_Ge(-1), S has left its site. HSE06's, DD-r²SCAN's and HISS's rest on an extended curve.", "HSE06": 0.0, "DD-r²SCAN": 0.01}]}]}